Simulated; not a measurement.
{"formula": "CaAgZn4", "space_group": "F-43m", "property": "Bader charges", "method": {"name": "r²SCAN, with Bader's analysis of the density", "program": "our DFT code", "known_error": "In our tests on over 100 crystals, our DFT code's and VASP's mean charges of an element differed by 0.01 e in the median, and by about 0.3 e at most, in perchlorates, where our DFT code's match a calculation with all the electrons."}, "notes": ["A Bader charge is not an oxidation state: in a salt it's usually smaller, and in an alloy it also counts how the atoms share the space.", "Our own script averages the atoms' charges, and gives any maximum of the density on a bond between two like atoms of a non-metal or metalloid to those atoms.", "Electrons between the atoms, as in an electride, count as an atom's unless the density has a maximum there."], "structure": {"cell": {"a": 7.417}, "sites": [["Ca", "4a", 0, 0, 0], ["Ag", "4c", 0.25, 0.25, 0.25], ["Zn", "16e", 0.6242, 0.6242, 0.6242]], "relaxed_in": "r²SCAN", "starting_structure": "a calculated one from the Alexandria database"}, "values": {"mean_charges_e": {"Ca": 1.32, "Ag": -0.38, "Zn": -0.24}, "mean_basin_volumes_Å3": {"Ca": 13.0, "Ag": 21.9, "Zn": 16.8}}, "ground_state": {"method": "r²SCAN", "program": "our DFT code", "energy_above_hull_meV_per_atom": 69, "magnetic_order": "none"}, "run_times": {"this_property": ["Our DFT code, r²SCAN single point with Bader charges (6 atoms, 1,024 k-points): 13 s on 4 vCPUs (AMD EPYC)."]}}